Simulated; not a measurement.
{"formula": "Ca2ZnO3", "space_group": "Cmc2_1", "property": "point defect", "of": {"defect": "Fe on Zn's site"}, "method": {"name": "HSE06 supercell at one k-point, with the atoms held where r²SCAN left them after a search in PBEsol, and corrected for its size", "program": "VASP 6.6.1, with our DFT code for the band gap and the permittivities, and pydefect 0.10.1 for the correction", "known_error": "Twelve levels of V to Ni in five semiconductors, none an oxide or halide, lay 0.2 eV too near the valence band on average and up to 0.75."}, "notes": ["Charges from +2 to −2 were calculated, in a supercell of 72 atoms whose images lie 9.7 Å apart. There, at one mean-value k-point, away from Γ, VASP relaxed 32 defect structures with PBEsol, and then, with r²SCAN, the best at each charge that the defect held. A relaxation stops, often at its first step in the second functional, once it is predicted to gain under 4 meV more in the first or 8 meV in the second, and that gain is counted. One that runs out of steps may have up to 50 meV left. The size correction (after Kumagai and Oba) uses a static permittivity of 7.1 to 13.7 by axis.", "VASP then ran HSE06 on four of the defect's structures and on the perfect cell, with the atoms held. Those are the states that were stable in r²SCAN or might become so, with any other spin that lay lowest in PBEsol but that neither of the two could hold, and the hybrid hasn't tested any other charge. The valence-band top is the perfect cell's highest level, moved by r²SCAN's step from its k-point to the true top, and the gap of 4.1 eV is HSE06's by our DFT code.", "An electron that might trap itself beside it wasn't sought. Only the nearest neighbours are listed, so longer bonds may be left out.", "The remaining notes are on the crystal's structure and ground state.", "The gap in r²SCAN is typically 20 to 30% too narrow, by our tests."], "caution": "Some of these results are doubtful; see the notes after them.", "values": {"host_band_gap_eV": 4.07, "stable_charges": [2, 1, 0], "transition_levels": [{"charges": "+2/+1", "above_valence_band_eV": 0.0, "below_conduction_band_eV": 4.07}, {"charges": "+1/0", "above_valence_band_eV": 2.77, "below_conduction_band_eV": 1.3}]}, "structure": {"cell": {"a": 11.246, "b": 6.483, "c": 4.83}, "sites": [["Ca", "8b", 0.1601, 0.1772, 0], ["Zn", "4a", 0, 0.3382, 0.4701], ["O", "4a", 0, 0.3683, 0.051], ["O", "8b", 0.1536, 0.1766, 0.5095]], "relaxed_in": "r²SCAN", "starting_structure": "a calculated one from the Alexandria database"}, "ground_state": {"method": "r²SCAN", "program": "our DFT code", "energy_above_hull_meV_per_atom": 100, "magnetic_order": "none"}, "notes_on_the_results": {"notes": ["As the Fermi level rises through the gap, the defect's charge goes from +2 to +1, then 0. (+2/+1) lies 0.00 eV above the valence-band top and 4.07 eV below the conduction-band bottom. (+1/0) lies 2.77 eV above the valence-band top and 1.30 eV below the conduction-band bottom. No negative state was found to be stable in the gap.", "Counting from the valence-band top, the study from r²SCAN's energies, in the same gap, has (+2/+1) at 0.61 eV; (+1/0) at 3.08 eV.", "At a charge of 0, with four unpaired electrons and 94% of the atoms' spin on one Fe, it has 4 O at 1.92 to 2.12 Å, where Zn had 4 O at 1.94 to 2.03 Å. At a charge of +1, with five unpaired electrons and 86% of the atoms' spin on one Fe, it has 4 O at 1.86 to 1.93 Å, where Zn had 4 O at 1.94 to 2.03 Å. At a charge of +2, with four unpaired electrons and 89% of the atoms' spin on one Fe, it has 5 O at 1.84 to 1.94 Å, where Zn had 4 O at 1.94 to 2.03 Å, and one O atom has moved 0.7 Å towards the defect's site.", "In HSE06 some of the charge is in a band at a charge of −1, so that state is left out.", "Where Fe has a partly filled d or f shell, its levels are less sure, since its structures and spins come from semilocal functionals, and a hybrid too can misplace such a shell. That near the valence-band top, and at so high a charge, (+2/+1) may not lie in the gap at all, given the error of the correction for the cell's size.", "In the study in r²SCAN, the last hole at a charge of +2 is bound hardly more deeply, if at all, than one that traps itself in the perfect crystal, which gains 0.57 eV with its self-interaction avoided. So it may belong or pass to the host, and that charge may not be stable. HSE06 often makes so wide a gap too narrow, by a few tenths of an eV or, in the widest, by over 2 eV, so levels may lie further from one edge or both than is given, and one just inside the true gap may be missed.", "Another form of this crystal is 2 meV per atom lower, so this one may be unstable to a distortion that this supercell can't hold."]}, "run_times": {"this_property": ["Our DFT code, r²SCAN single point (12 atoms, 48 k-points): 9 s on 4 vCPUs (AMD EPYC).", "Our DFT code, HSE06 single point with band energies (12 atoms, 48 k-points, bands at 1 k-point): 50 s on 16 vCPUs (AMD EPYC).", "Our DFT code, r²SCAN single point with band energies (12 atoms, 150 k-points, bands at 4 k-points): 14 s on 4 vCPUs (AMD EPYC).", "Our DFT code, r²SCAN DFPT Γ-point phonons, permittivity and Born charges with their ground state (12 atoms, 48 k-points, further k-points of its own for the field's response): 32 s on 16 vCPUs (AMD EPYC).", "pydefect, finite-size charge corrections, 35 runs: 2 to 4 s each on 4 vCPUs, summing to 89 s.", "Its runs, timed or not, include those on the perfect crystal, and the semilocal search for the defect's structures."]}}